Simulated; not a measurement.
{"step": "MoCp(CO)2(NO)* → Mo(cyclo[CCHCHCHCH])(CO)2(NO)* + H*", "covered_by": "H*, 20 in the cell, or 11.4 a nm²", "abbreviations": {"Cp": "cyclopentadienyl, C5H5"}, "face": "Mo(110)", "about": "Part of a network of reactions for the thermal atomic layer deposition of Mo on itself. The slab was cut from the crystal at rev-vdW-DF2's lattice (a = 3.149 Å), and is 6.7 Å thick, with its lowest 50% of atoms held. In rev-vdW-DF2's tests of this slab with Cl, CO and an adatom, a finer k-mesh than the energies' moved an energy of adsorption by up to 0.03 eV (1.5%), a wider cell (where the site was the same) by 0.02 eV (0.8%), and more held layers by 0.02 eV (0.9%), where the percentages are of those energies' mean size. ", "method": "Plane-wave PAW DFT in our DFT code. rev-vdW-DF2 made the structures and vibrations, from starts that learned potentials proposed, and r²SCAN+rVV10, optB88-vdW and RPBE are single points on those structures. optB88-vdW is close kin to rev-vdW-DF2, so their agreement shows little. RPBE has no dispersion, so it binds large fragments too weakly, to the slab and to each other. A star marks what is adsorbed. Energies are electronic, with no zero-point energy unless they say so. PET-MAD ran with D3 dispersion. The slab is Mo100, with its lowest 50 atoms held, in a cell of 1.75 nm² by 25 Å, with a dipole correction. Its k-mesh is 2×2 shifted for structures and 3×3 for energies, which are extrapolated from a Gaussian smearing of 0.2 eV. Each energy had a search for lower electronic states. rev-vdW-DF2's also tested for a magnet, and the other methods have spin only where it found one. In a bond or a structure the slab's atoms are marked (s) and the layer's (l), and z is from the slab's highest atom under the layer alone. Atoms count as bonded within 1.22 times the sum of their covalent radii plus 0.1 Å, and hollows of different stacking aren't told apart. Wavenumbers are with the slab held still, so by the reduced mass the stretch of a bond to one of its atoms is too low, by up to about half where that atom is much the lighter. The layer is held still too, so the stretch of a heavy atom's bond to one of its light atoms can be several times too low. The layer's copies are spectators, and whatever the equation names is added to them. Every structure has that same count, which stay whole on the slab but are arranged anew, and its energy is taken against the layer alone, as its own search arranged it, which needn't be the lowest way. What is added can squeeze the spectators into the rest of a small cell, which can cost more than on a wide face at this coverage. Only a metal atom that is added, bare or in a complex, may bond to spectators, and not if one of its ligands is their like. Any other bond to one counts as another species, and so as another step. Whether such a layer would form, or last at a process's temperature, isn't tested here. Each reactant and product is at its lowest found, in a cell of its own with the whole layer. But MoCp(CO)2(NO)* was sought by landing the free molecule, so a lower form may lie behind a barrier. A path may pass through such a form, and the values still count from the given one.", "the_layer_alone_in_rev-vdW-DF2": {"copies_by_their_bonds": {"H to 3 Mo": 20}}, "search": "The learned potential PET-MAD began 18 scans and 40 guesses with the bonds half made, tried tops in 64 further arrangements of the spectators, and refined the lowest. DFT tried 2 of its lowest paths, and a lower one may exist. Moves between sites, of the spectators too, are taken to be faster than the step.", "known_errors": ["Against 15 barriers of small molecules on Ru, Rh, Ir and NiAl, derived from measurements (three are those of functionals that match molecular beams, one of them RPBE), the mean absolute error was 0.41 eV (46% of the mean size) in rev-vdW-DF2, 0.50 (55%) in r²SCAN+rVV10, 0.35 (39%) in optB88-vdW and 0.16 (18%) in RPBE. On average rev-vdW-DF2 put the 7 from the gas 0.56 eV (77%) too low, the 5 splittings on the surface 0.29 eV (31%) too low and the 3 recombinations 0.28 eV (22%) too high. In rev-vdW-DF2, 29 differences between them of over 0.2 eV (0.87 on average) were 58% off, and 86% had the right sign. So rev-vdW-DF2 missed our pass mark (0.2 eV and 25%, with differences under 50% off and 85% right in sign). RPBE met it. Trends between faces are barely tested. No measured case had a halogen, a precursor or a large ligand, or was on Mo or a silicide.", "In all 26 whole reactions that were checked against tabulated enthalpies (of metal halides, carbonyls and RuO₄), all four methods put the way from the gaseous precursor to the film too far uphill, by a mean 1.6 to 1.9 eV a molecule (47% to 57% of the mean size). Their spread doesn't show this error, and how it's shared among the steps is unknown.", "That check is of clean faces. Among spectators only two values were checked, water's binding among O on Ru and CO's barrier to burning among O on Rh (with 0.44 of a layer, against the measured 0.5), and the mean absolute error was 0.18 eV (20% of the mean size) in rev-vdW-DF2, 0.33 (37%) in r²SCAN+rVV10, 0.18 (21%) in optB88-vdW and 0.27 (30%) in RPBE. These are too few for a pass.", "A lower arrangement may exist. A fragment that is no step's reactant has seldom had such a start.", "Of 161 random states and tops on covered faces, a search twice as long from another seed found one lower by over 0.1 eV for 29 (18%), by 1.12 eV at most, and only a higher one for 25. It found one for 1 of the 2 that had none.", "In 14 random cases with no spin in the narrower cells, VASP's r²SCAN+rVV10 gave the saddles' heights over their two ends within 0.008 eV of this program's on average (1.0% of their mean size), and 0.04 eV at worst."], "outcome": "The top is a saddle that was converged on DFT's forces, with a negative curvature along its mode. DFT relaxations from its two sides gave the structures before and after it. Those could stop at 0.05 eV/Å, so either may be a shelf and no true minimum.", "top_above_the_reactants_eV": {"covered": {"rev-vdW-DF2": 1.86, "r²SCAN+rVV10": 2.01, "optB88-vdW": 1.83, "RPBE": 1.94, "range": "0.18 eV, 9% of their mean size (0.18 eV without RPBE)"}, "clean": {"rev-vdW-DF2": 2.0, "r²SCAN+rVV10": 2.06, "optB88-vdW": 2.04, "RPBE": 2.31}}, "top_above_the_free_molecule_eV": {"covered": {"rev-vdW-DF2": -3.48, "r²SCAN+rVV10": -3.99, "optB88-vdW": -3.28, "RPBE": -0.64, "range": "3.35 eV, 118% of their mean size (0.71 eV without RPBE)", "signs": "agree"}, "clean": {"rev-vdW-DF2": -4.14, "r²SCAN+rVV10": -4.71, "optB88-vdW": -3.92, "RPBE": -1.19}}, "rise_of_the_top_from_the_clean_face_eV": {"rev-vdW-DF2": 0.66, "r²SCAN+rVV10": 0.72, "optB88-vdW": 0.63, "RPBE": 0.55, "range": "0.17 eV, 27% of their mean size (0.09 eV without RPBE)", "signs": "agree"}, "entrance": "PET-MAD pressed the molecule through the layer onto the slab and lifted it off in several ways, and DFT relaxed only the highest point of the lowest one or two, with the height of its centre held and springs that keep its bonds from stretching far, which can raise it. A point whose layer then moved by over 0.8 Å is passed over, so the easiest way in may be lower. It lay 3.2 Å from the slab, and at -0.35 eV against the free molecule in rev-vdW-DF2. So no clear barrier over the gas was seen, but the potential may hide one further in.", "rates": {"about": "By transition-state theory, at kT/h over the highest in free energy of the top and the two sides, with no tunnelling, diffusion or count of equivalent paths. Where two fragments meet, a constant is per site, and is to be multiplied by both coverages. The adsorbate's atoms vibrate harmonically on a rigid slab, with imaginary modes and those under 50 cm⁻¹ raised to that, which understates the entropy of what is loosely bound. They leave out the layer's own vibrations and the entropy of its arrangements. The products apart have no energy here, so no rise to them is counted.", "°C": [200, 300, 400], "forward": {"rev-vdW-DF2_zero_point_change_to_the_top_eV": -0.18, "rev-vdW-DF2_prefactor_over_the_top_at_300_°C_per_s": "1.1e+13", "log10_rate_constant_per_s": {"rev-vdW-DF2": [-4.9, -1.7, 0.6], "r²SCAN+rVV10": [-6.6, -3.1, -0.6], "optB88-vdW": [-4.6, -1.5, 0.8], "RPBE": [-5.9, -2.5, -0.1], "range": [2.0, 1.6, 1.4], "range_without_RPBE": [2.0, 1.6, 1.4]}}, "from_the_gas": {"about": "Of an ideal gas that is trapped at every collision, and then either leaves or takes this step, on 15 sites a nm². It assumes a free way to where the path begins, which may be a ready hole in the layer, so the real chance may be orders of magnitude lower.", "collisions_per_site_and_s_at_10_Pa": [5100.0, 4700.0, 4300.0], "log10_chance_per_collision_if_the_way_in_is_free": {"rev-vdW-DF2": [0.0, 0.0, 0.0], "r²SCAN+rVV10": [0.0, 0.0, 0.0], "optB88-vdW": [0.0, 0.0, 0.0], "RPBE": [-0.1, -0.9, -1.9], "range": [0.1, 0.9, 1.9], "range_without_RPBE": [0.0, 0.0, 0.0]}}}, "in_rev-vdW-DF2": {"apart": {"MoCp(CO)2(NO)*": "Mo to 3 Mo; C to 3 Mo (×2); O to 2 Mo (×2); O to 1 Mo; N to 3 Mo", "H*": "H to 3 Mo"}, "along_the_path": {"before": {"eV_against_the_top_on_the_structures_mesh": -0.59, "parting_C2–H3_Å": 1.09, "bonded": "Mo to 4 Mo; C to 3 Mo; O to 2 Mo (×2); N to 2 Mo"}, "top": {"eV_against_the_top_on_the_structures_mesh": 0.0, "parting_C2–H3_Å": 1.5, "bonded": "Mo to 4 Mo; C to 1 Mo; H to 1 Mo; C to 3 Mo; O to 2 Mo (×2); N to 3 Mo"}, "after": {"eV_against_the_top_on_the_structures_mesh": -0.44, "parting_C2–H3_Å": 2.3, "bonded": "Mo to 4 Mo; C to 1 Mo; H to 3 Mo; C to 3 Mo; O to 2 Mo (×2); N to 3 Mo"}}, "at_the_top": {"bonds_to_the_slab_Å": {"Mo1–Mo(s)": [2.65, 3.13, 3.14, 3.37], "C2–Mo(s)": [2.27], "H3–Mo(s)": [1.91], "C12–Mo(s)": [2.07, 2.34, 2.42], "O13–Mo(s)": [2.13, 2.38], "N16–Mo(s)": [2.0, 2.13, 2.64], "O17–Mo(s)": [2.1, 2.24]}, "own_bonds_Å": {"Mo1–C2": 2.27, "Mo1–C4": 2.33, "C2–C4": 1.46, "Mo1–C6": 2.36, "C4–C6": 1.41, "Mo1–C8": 2.36, "C6–C8": 1.44, "Mo1–C10": 2.36, "C2–C10": 1.45, "C8–C10": 1.41, "Mo1–C12": 2.14, "C12–O13": 1.35, "Mo1–C14": 2.0, "C14–O15": 1.16, "Mo1–N16": 2.09, "N16–O17": 1.46}, "bader_charge_e": -2.35, "bader_charges_e": {"Mo1": 1.26, "C2": -0.37, "C4": -0.12, "C6": -0.12, "C8": -0.12, "C10": -0.11, "C12": -0.18, "O13": -1.07, "C14": 0.85, "O15": -1.1, "N16": -0.75, "O17": -0.7}, "work_function_eV": {"the_layer_alone": 4.84, "with_it": 4.41}, "wavenumbers_cm-1": "1064i 60 67 92 102 133 152 198 222 235 313 318 323 324 347 362 388 404 429 439 451 463 475 561 581 626 637 660 690 797 807 814 829 875 893 983 1040 1046 1049 1095 1166 1271 1317 1362 1380 1401 1969 3128 3130 3140 3149", "to_the_nearest_spectators_Å": ["H11–H(l) 1.97", "C12–H(l) 2.53", "O17–H(l) 2.64"], "structure_Å": "Mo1 0.00 0.00 2.34; C2 -1.54 -1.67 2.36; H3 -2.51 -2.39 1.46; C4 -0.40 -2.15 3.12; H5 0.24 -2.98 2.84; C6 -0.22 -1.34 4.26; H7 0.56 -1.45 5.01; C8 -1.29 -0.37 4.28; H9 -1.45 0.39 5.04; C10 -2.12 -0.62 3.17; H11 -3.00 -0.03 2.91; C12 1.94 -0.23 1.47; O13 3.26 -0.13 1.78; C14 1.14 1.23 3.43; O15 1.83 1.88 4.09; N16 -1.01 1.53 1.33; O17 -1.43 2.91 1.58; Mo(s) -1.37 -1.72 0.09; Mo(s) -2.25 0.77 -0.05; Mo(s) 1.37 -1.58 0.01; Mo(s) 0.55 1.04 -0.03; Mo(s) 3.26 0.99 -0.03; Mo(s) 4.16 -1.52 0.07; Mo(s) -0.18 3.71 0.08; Mo(s) -2.97 3.48 0.06; H(l) -3.74 -0.04 1.08; H(l) 2.68 -2.60 0.98; H(l) 1.16 3.36 1.35"}}, "doubts": ["Some of these results are doubtful; see the notes after them."], "notes_on_the_results": {"doubts": ["In rev-vdW-DF2 2 of 4 starts of MoCp(CO)2(NO)* didn't stay as they were. The lowest of those became MoCpN(CO)2* + O*, 3.44 eV below the given state, which may be short-lived.", "In rev-vdW-DF2 2 of 4 starts of MoCp(CO)2(NO)* on the clean face didn't stay as they were. The lowest of those became MoCpN(CO)2* + O*, 3.82 eV below the given state, which may be short-lived.", "On PET-MAD 39 of 112 starts of MoCp(CO)2(NO)* on the clean face broke up, so it may split as it lands. Its state is only the lowest that stayed whole."]}, "run_times": ["a search for a fragment's layers with the learned potential PET-MAD (142 atoms): 2,122 s on 16 vCPUs (AMD EPYC).", "anneals by molecular dynamics, and relaxations with a learned potential, and not DFT (120 atoms): 104 s on one shared H100.", "relaxations with a learned potential, and not DFT (120 atoms): 1 s on one shared H100.", "rev-vdW-DF2 relaxation of a slab in our DFT code, 4 runs (120 atoms): 72 to 83 s each on 16 vCPUs (AMD EPYC).", "rev-vdW-DF2 single point on a slab in our DFT code, with a search for lower electronic states, 4 runs (120 to 137 atoms): 46 to 640 s each on 16 vCPUs (AMD EPYC).", "a search for a fragment's poses with the learned potential PET-MAD (117 atoms): 1,291 s on 16 vCPUs (AMD EPYC).", "a search for a step's saddles with the learned potential PET-MAD, 2 runs (117 to 137 atoms): 2,577 to 2,735 s each on 16 vCPUs (AMD EPYC).", "a search for a fragment's poses among spectators with the learned potential PET-MAD (137 atoms): 1,432 s on 16 vCPUs (AMD EPYC).", "rev-vdW-DF2 search for a saddle and its ends in our DFT code, with the learned potential PET-MAD choosing the steps (137 atoms): 1,704 s on 16 vCPUs (AMD EPYC).", "r²SCAN+rVV10 single point on a slab in our DFT code, with a search for lower electronic states, 2 runs (120 to 137 atoms): 276 to 418 s each on 16 vCPUs (AMD EPYC).", "optB88-vdW single point on a slab in our DFT code, with a search for lower electronic states, 2 runs (120 to 137 atoms): 72 to 156 s each on 16 vCPUs (AMD EPYC, Intel Xeon).", "RPBE single point on a slab in our DFT code, with a search for lower electronic states, 2 runs (120 to 137 atoms): 81 to 120 s each on 16 vCPUs (AMD EPYC, Intel Xeon).", "rev-vdW-DF2 force constants of an adsorbate by finite differences in our DFT code, 3 runs (137 atoms): 1,541 to 2,899 s each on 16 vCPUs (AMD EPYC, Intel Xeon)."]}